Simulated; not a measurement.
{"film": "amorphous In–Ga oxide (In:Ga = 2:1)", "defect": "one added H", "method": "Plane-wave PAW DFT in VASP 6.6.1, with the potentials In_d, Ga_d_GW, Zn, O and H, at 450 eV, in a periodic amorphous cell of about 72 metal atoms, made self-consistent at the one k-point (¼, ¼, ¼). Each run begins with a rough one in PBEsol, which in a charged cell gives a BRMIX warning, as it starts from neutral atoms. Every run is a single point at a structure that r²SCAN relaxed in our DFT code, in a cell that a learned potential had quenched. A defect's structure is a minimum from a search about one site. It needn't be the lowest there, nor its charge the stable one. The cell has one defect for about 100 O, and a uniform background cancels any charge. Its O are matched to the perfect film's by the least movement, which also names any vacant site, and a distance from the defect is from the nearest of that site and its H. r²SCAN and LAK are meta-GGAs, and HSE06 is a screened hybrid. A quadrupole coupling, as NMR sees it, is C_Q = eQV_zz/h, where V_zz is the largest principal value in size of the electric field gradient at the nucleus, with the atoms at rest and no spin. η is that tensor's asymmetry, from 0 to 1, and near 1 the sign of C_Q means little. Q is 2.85783 for ²H, −25.58 for ¹⁷O, 772 for ¹¹⁵In, 107 for ⁷¹Ga and 122 for ⁶⁷Zn, in mb (Pyykkö, Mol. Phys. 116, 1328, 2018), the last good to 8%. The cores are frozen, so their polarisation is left out. The atoms described are any H, any hydroxyl's O, the nearest metal to any H on metal and, where electrons are trapped, the nearby metal or pair of metals whose spheres gain most s electrons in r²SCAN. Beside an H, those must also match the metals that hold the electrons in our DFT code. If that leaves no O or no metal, the most changed one is added, which is that within 4 Å whose 1s level the defect moves most, up or down. In, Ga and Zn count as bonded to O within 2.65, 2.35 and 2.5 Å, and to H within 2.45, 2.2 and 2.25, and H to O within 1.3.", "film's_making": "The film is modelled by 8 cubic, periodic and stoichiometric cells of 180 atoms, with no surface and no hydrogen of their own. A learned potential cooled each from a melt, at 10 K/ps from 1,900 to 700 K, at no pressure. r²SCAN relaxed the cells to zero pressure, though a cube keeps a shear stress of about 1 GPa, and aged them: it put a vacancy (neutral, and +2) or a proton at each O, or a hydride beside each metal atom, relaxed, undid that and relaxed again, and kept any form that was over 0.04 eV lower with no O–O or metal–metal bond. A wider search can still find lower ones. A sputtered or ALD film isn't made so, and its structure may differ.", "known_errors": "Against PySCF's r²SCAN with all electrons in 11 small molecules, the gradients at In, Ga and Zn were on average 10 to 12% too small with the usual potentials, and 2 to 4% with semicore ones, which free the next s and p shells. With either they were about 4% too small at O, and 3% too large at H. In four cells of amorphous InGaZnO₄, semicore potentials raised In's by 10%, Ga's by 9% and Zn's by 4%. No value here is corrected for that. In five defects' cells with the usual potentials, a cutoff of 600 eV or four k-points moved an element's in r²SCAN by under 1% on average. No larger cell was tried, and no second code has repeated a film.", "lab_check": "Against seven measured couplings of Zn, Ga and O in crystalline oxides and hydroxides, r²SCAN's median miss was 20%, which misses our bar of 15%, LAK's 20% and HSE06's 18%. r²SCAN's were 20 to 26% too small at three Ga, 43% at the one Zn, and up to 17% too large at three O. With semicore potentials, which we tried afterwards, its median miss was 18%. We found none at In or H, or in a film.", "series": "Quadrupole couplings: added H atoms in amorphous In–Ga oxide (In:Ga = 2:1)", "cell": {"name": "cell 3, site 81", "atoms_with_no_defect": "In48 Ga24 O108", "side_Å": 13.19, "film's_density_g/cm³": 6.44}, "charge": "−1", "hydrogen_is": "a hydroxyl", "atoms_within_4_Å_of_the_defect_or_described_below,_by_their_numbers_in_this_cell,_xyz_in_Å": "H 180: 0.00 0.00 0.00; O 120: -0.49 -0.76 -0.37; O 102: 1.36 1.44 -0.01; Ga 54: -1.96 -1.25 0.93; In 7: -0.92 -0.14 -2.37; O 171: -0.78 1.93 -1.56; O 88: -0.37 -1.78 1.95; O 103: -2.22 0.55 1.49; In 38: 2.90 0.01 -0.02; In 3: 0.66 -2.84 0.34; Ga 68: 1.08 2.08 -1.77; O 160: 2.30 -1.87 -0.53; O 109: 1.28 0.66 -2.94; In 29: 1.11 -0.59 3.03; In 43: -1.83 2.73 0.30; O 119: 0.36 1.33 3.18; O 81: -3.13 -1.47 -0.58; Ga 56: 1.68 3.05 0.88; O 163: 2.95 0.32 2.16; O 132: -1.47 -3.47 -0.02; O 158: 0.00 3.78 0.58; In 41: -0.27 -2.18 -4.12", "about_this_form": ["Its H is bonded as at charge +1, and metals nearby trap the two further electrons. Except in Ga-rich films with no In, such forms nearly always lie over their site's form at +1 in HSE06, even with the Fermi level at the conduction edge.", "The film doesn't go back once this defect is undone, so its changes include a lasting rearrangement."], "nuclei": [{"nucleus": "²H of atom 180", "is": "a hydroxyl's H", "neighbours_(and_how_many_O_each_metal_has)": "nearest O at 0.977 and 1.98 Å; its O has Ga at 2.02 Å (5 O), In at 2.14 Å (4 O), In at 2.48 Å (6 O)", "C_Q_MHz": {"r²SCAN": 0.257, "LAK": 0.256, "HSE06": 0.258}, "η": {"r²SCAN": 0.04, "LAK": 0.04, "HSE06": 0.04}}, {"nucleus": "¹⁷O of atom 120", "is": "a hydroxyl's O", "neighbours_(and_how_many_O_each_metal_has)": "Ga at 2.02 Å (5 O), In at 2.14 Å (4 O), In at 2.48 Å (6 O); H at 0.977 Å", "from_the_defect_Å": 0.98, "in_the_perfect_film": "In at 2.06 Å (5 O), In at 2.15 Å (6 O), In at 2.20 Å (6 O), In at 2.36 Å (6 O)", "moved_from_there_Å": 2.11, "in_the_perfect_film_in_r²SCAN": {"C_Q_MHz": 2.6, "η": 0.62}, "C_Q_MHz": {"r²SCAN": -6.0, "LAK": -6.3, "HSE06": -5.98}, "η": {"r²SCAN": 0.53, "LAK": 0.45, "HSE06": 0.55}}, {"nucleus": "¹¹⁵In of atom 41", "is": "a metal with a share of the trapped electrons", "neighbours": "O at 2.07, 2.17, 2.21 and 2.59 Å; nearest metal In at 2.76 Å", "from_the_defect_Å": 4.67, "in_the_perfect_film": "O at 2.06, 2.12, 2.20, 2.25, 2.30 and 2.53 Å; nearest metal In at 3.11 Å", "moved_from_there_Å": 0.31, "s_electrons_gained_in_r²SCAN": 0.15, "in_the_perfect_film_in_r²SCAN": {"C_Q_MHz": -176, "η": 0.98}, "C_Q_MHz": {"r²SCAN": -366, "LAK": -378, "HSE06": -392}, "η": {"r²SCAN": 0.61, "LAK": 0.58, "HSE06": 0.59}}, {"nucleus": "¹¹⁵In of atom 7", "is": "a metal with a share of the trapped electrons", "neighbours": "O at 2.09, 2.14, 2.22 and 2.40 Å; nearest metal In at 2.76 Å", "from_the_defect_Å": 2.55, "in_the_perfect_film": "O at 2.05, 2.06, 2.11, 2.26 and 2.41 Å; nearest metal Ga at 2.97 Å", "moved_from_there_Å": 0.66, "s_electrons_gained_in_r²SCAN": 0.1, "in_the_perfect_film_in_r²SCAN": {"C_Q_MHz": -338, "η": 0.83}, "C_Q_MHz": {"r²SCAN": 345, "LAK": 349, "HSE06": 362}, "η": {"r²SCAN": 0.6, "LAK": 0.66, "HSE06": 0.63}}], "other_atoms_within_4_Å": {"columns": "the atom (and its neighbours), its distance from the defect in Å, C_Q in MHz in the perfect film in r²SCAN, the same here in r²SCAN, LAK and HSE06, and η here in r²SCAN", "rows": ["O 102 (InGa2) 1.98 4.62 3.86 3.69 3.97 0.10", "Ga 54 (5 O, was 4 O) 2.50 -10.0 11.0 11.1 11.2 0.74", "O 171 (In3Ga) 2.61 2.89 -2.18 -2.13 -2.21 0.55", "O 88 (In3Ga, was In2Ga) 2.67 3.76 -1.56 -1.50 -1.64 0.87", "O 103 (In2Ga2, was InGa2) 2.73 3.06 -2.03 -1.89 -2.17 0.66", "In 38 (5 O) 2.90 -163 -147 -145 -156 0.20", "In 3 (6 O) 2.93 181 263 259 276 0.67", "Ga 68 (4 O) 2.94 -16.0 -14.7 -14.8 -15.3 0.85", "O 160 (In2, was In3) 3.02 5.53 4.10 3.73 4.39 0.86", "O 109 (In2Ga2, was InGa2) 3.27 3.03 -1.50 -1.42 -1.62 0.79", "In 29 (6 O, was 5 O) 3.28 -356 -335 -332 -353 0.54", "In 43 (6 O) 3.30 336 -329 -325 -349 0.80", "O 119 (In2Ga) 3.46 3.03 3.68 3.46 3.79 0.23", "O 81 (InGa2, was In2Ga2) 3.51 3.41 5.04 4.69 5.26 0.40", "Ga 56 (4 O) 3.59 -18.1 17.5 17.5 18.0 0.96", "O 163 (In4) 3.67 -2.96 2.35 2.27 2.38 0.80", "O 132 (In2Ga) 3.77 5.13 5.07 4.81 5.22 0.47", "O 158 (In2Ga) 3.82 -4.41 5.08 4.78 5.30 0.78"]}, "run_times": ["r²SCAN ground state, with core levels and field gradients, in VASP, 2 runs (180 to 181 atoms): 767 to 1,109 s each on 16 vCPUs (AMD EPYC).", "LAK ground state, with core levels and field gradients, in VASP (181 atoms): 967 s on 16 vCPUs (AMD EPYC).", "HSE06 ground state, with core levels and field gradients, in VASP (181 atoms): 2,867 s on 16 vCPUs (Intel Xeon)."]}